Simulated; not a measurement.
{"film": "amorphous Ga–Sn–Zn oxide (Ga:Sn:Zn = 1:2:4)", "defect": "one added H", "series": "Added H atoms in amorphous Ga–Sn–Zn oxide (Ga:Sn:Zn = 1:2:4), from site to site", "method": "Plane-wave PAW DFT in our DFT code, at the one k-point (¼, ¼, ¼) and at the film's own fixed lattice. r²SCAN found the structures, with the middle of a smooth cutoff at 330 eV in the searches and then at 540 eV. HSE06, DD-PBE0 and HISS are single points at those structures, at 510 eV. DD-PBE0 has 1/ε∞ = 0.275 of exact exchange, by the film's calculated ε∞, and HISS is a double range-separated hybrid. An even number of electrons was relaxed without spin, and then tested for a lower magnetic state in r²SCAN, but in the hybrids only at saddles with a narrow gap. \"HSE06, relaxed\" is no single point, but has each structure converged again in HSE06. At each charge DFT relaxed starting structures about the site, and for a full shell that stayed there a learned potential proposed more. The lowest form at the site was taken, which needn't be the lowest in the cell. Where hops were searched, it then settled, step by step, into any lower minimum that it reaches with its electrons kept, either over less than 0.2 eV or, if that minimum is no hop away, by a way no higher than its lowest hop. Values are for the settled form unless they say otherwise. H was searched throughout one sphere, of radius 3.5 Å about an O, so its forms lie at different places. At +1 it's a hydroxyl. At −1 it was searched as H⁻ on metal, and separately as a hydroxyl beside two electrons that metals trap within 4.2 Å of the H, and a level takes the lower of those in each method unless it says otherwise. That second search mostly began by drawing two metals together as the O between them made way, or by making room for a lone pair on any Sn, Sb or Ge. It had no learned potential, hops or settling, so how fast its form arises is unknown, and charge 0 wasn't started from it. A formation energy has the Fermi level at the conduction edge, counts O from ½O₂ and H from ½H₂ at rest, and has Kumagai and Oba's correction for a charge's images. A level (q/q′) is the Fermi level at which those charges tie. Levels are counted from the same method's conduction edge in the perfect cell, with its atoms at rest, so a negative one is in the gap and a positive one in the band. That edge is at Γ, from a 2×2×2 mesh. Electrons that spread over more than a quarter of the atoms are the band's, and give no value. Atoms' shares and charges, lengths and harmonic wavenumbers are r²SCAN's. A free energy adds the ideal gas and three modes for each atom that comes or goes, and no other change in the film's vibrations or edges. To see whether the glass itself had relaxed, each full shell's form was undone, with any missing O put back in the best of up to 25 holes. A form one hop away wasn't, and may include such a gain. It's the end of one of the lowest few hops, and others may end lower. A metal counts as bonded to O and to H within 2.35 and 2.2 Å for Ga, 2.6 and 2.35 Å for Sn and 2.5 and 2.25 Å for Zn. A bond to O is broken or made if it passes that by 0.15 Å on both sides. Coordinates are in Å from the O, the vacant site, the H or the middle of two H.", "film's_making": "The film is modelled by 6 cubic and periodic cells of 165 atoms, with no surface and no hydrogen of their own. They're fully oxidised (Ga at +3, Sn at +4, Zn at +2), so no cation dopes them, and they have no carriers. A learned potential cooled each from a melt, at 30 K/ps from 1,900 to 700 K, at no pressure. Its cations began mixed at random, and cells so small can't show whether they would separate. r²SCAN relaxed the cells to zero pressure, though a cube keeps a shear stress, mostly of 1 to 2 GPa, and aged them: it put a vacancy (neutral, and +2) or a proton at each O, or a hydride beside each metal atom, relaxed, undid that and relaxed again, and kept forms that were over 0.04 eV lower with no O–O or metal–metal bond. A wider search can still find lower ones. A sputtered or ALD film isn't made so, and its structure may differ.", "known_errors": "A random sample of defects was repeated, across some tens of amorphous oxides of In or Sn with various other cations. At the same structures, 34 r²SCAN levels differed in VASP by 0.03 eV, and 70 formation energies by 0.05 (root mean squares; 2 and 4% of the gap). From each method's conduction edge, 136 levels lay on average 0.53 eV higher in r²SCAN than in the RPA with G₀W₀'s edge, and 0.38 higher in HSE06 (20 and 14% of G₀W₀'s gap). DD-PBE0's and HISS's differed from the RPA's by 2 and 4% of it (root mean squares), though their gaps are 19 and 23% wider. None of those was a one-electron level, or that of a hydroxyl's own search. At 16 sites in ten oxides with other cations than In, Ga and Zn, about 50% more starts were added to r²SCAN's search for a hydroxyl at −1. Fourteen kept their energy within 0.05 eV. One came out 0.09 eV higher, and one 0.74 lower, which lowers its level by about a third of r²SCAN's gap. The following tests are of the same methods in amorphous In–Ga–Zn oxides. At 34 sites r²SCAN's search was repeated with twice the effort and another seed. Of their 60 forms, 49 kept their energy within 0.05 eV. Seven came out lower, by up to 0.4 eV (about 30% of r²SCAN's gap), and four higher, by up to 0.75. Forms in five compositions were relaxed again in cells eight times as large, in r²SCAN at the lower cutoff and with no new search. Some bare vacancies then gave their electrons to the band, and fell by 0.4 to 1.5 eV (30% of r²SCAN's gap or more), so the small cell can hold forms that a film wouldn't. They were all three neutral ones whose filled level lay within 0.3 eV of the conduction edge, three of 13 from there to 0.7, and seven of nine at +1 within 0.6, but none of 13 deeper forms. With electrons kept at the defect, 39 levels moved by 0.05 eV (root mean square; 4% of that gap), and 81 formation energies by 0.06, but 20 others, in which more than five atoms move over 0.5 Å, by 0.18 (15%). Those tests were made before the hydroxyl was searched at −1. With about twice the starts its energy stayed within 0.05 eV at 17 of 24 sites, fell at six, by up to 0.3 eV (about 25% of r²SCAN's gap), and rose at one, by 0.4. A site then also starts from the whole cell's other minima, which lowered about one in eight, by a median of 0.3 eV and up to 1.2. Others may be missed by as much. In cells eight times as large, 20 forms with two electrons trapped beside one H were relaxed again too. Five of the nine whose filled level lay over r²SCAN's conduction edge or within 0.3 eV of it gave them to the band, but none of 11 deeper ones. With their electrons kept, their levels moved by 0.05 eV (root mean square; 3% of r²SCAN's gap). With the hydroxyl, 13 r²SCAN levels differed in VASP by 0.02 eV (2% of the gap), and 11 lay on average 0.57 eV over the RPA's, HSE06's 0.36 over, DD-PBE0's 0.04 under and HISS's 0.06 over (19, 12, 1 and 2% of G₀W₀'s gap). The correction for images puts its whole charge at the H, which by a model of two point charges lowers its level by about 0.02 eV.", "lab_check": "Nothing that this method gives for defects in this film has been checked against measurements. Against six measured amorphous oxides with Sn or Mg, HSE06's gaps were on average 31% too narrow, and HISS's and DD-PBE0's 12 and 15% off (root mean squares). What follows is of the same method in oxides of In, Ga and Zn alone. We found no measured thermodynamic level or formation energy of this defect in an amorphous film, so those and their trends with composition are unchecked. r²SCAN and HSE06 make H a shallow donor in crystalline ZnO, In₂O₃ and β-Ga₂O₃, as H or muonium is observed to be, while DD-PBE0 and HISS put its (+1/−1) level 0.3 eV under β-Ga₂O₃'s conduction edge. In dense amorphous InGaZnO₄ each method makes the lowest H⁺ stabler than the lowest H⁻ up to the conduction edge, in all eight cells, and in HSE06 no neutral atom was stable at any of 58 sites, as measured carriers and muons imply. A hydroxyl beside two trapped electrons, which was searched after that check, is stabler than the cell's lowest H⁺ at the edge in one of them in DD-PBE0 and HISS, and in none in r²SCAN or HSE06. With no bar set, H⁻'s filled level there (at the 50 or so sites where it stood out from the valence band) was on average 27% shallower in HSE06 than a measured state that grows with H but may be OH's, and 3 to 6% deeper in HISS and DD-PBE0. Five of hydrogen's harmonic wavenumbers in crystalline ZnO and In₂O₃ were 5.3% from measured ones in r²SCAN (root mean square, with the stretches' anharmonicity taken out), which just misses our bar of 5%. HSE06's gap of amorphous InGaZnO₄ is 21% under measured ones, and DD-PBE0's and HISS's are 8 to 9% over.", "cell": {"atoms": "Ga10 Sn20 Zn40 O95", "side_Å": 12.71, "film's_density_g/cm³": 5.86}, "site": "cell 4, site 113, an O that was chosen at random, apart from its cell's others", "cell's_gap_eV": {"r²SCAN": 1.39, "HSE06": 2.55, "DD-PBE0": 3.5, "HISS": 3.46, "HSE06, relaxed": 2.63}, "calculated_static_permittivity_in_the_correction": 13.1, "charges": [{"charge": "+1", "starting_structures": "55, of which 14 went to another place or bonding", "hydrogen_is": "a hydroxyl", "hydrogen": [{"nearest_O_Å": 0.969, "next_O_Å": 2.41, "between_those_O_Å": 3.16, "nearest_O's_metals": "Zn at 1.94 Å (4 O), Zn at 2.03 Å (5 O)", "Bader_charge_e": 0.59}], "from_the_chosen_site_Å": 2.9, "film's_change": {"furthest_move": "Zn by 0.56 Å", "move_over_0.5_Å": "1 Zn and 1 O", "bonds_broken": "1 Zn–O", "bonds_made": "1 Zn–O"}, "atoms_within_3.5_Å_xyz": "H 0.00 0.00 0.00; O -0.71 0.58 0.32; Zn 0.21 1.43 1.91; O 2.25 0.39 -0.76; O -0.58 -1.96 1.29; Zn -1.24 1.88 -1.03; Zn -2.15 -1.73 0.10; O -0.54 0.95 -2.70; Zn 1.38 1.05 -2.40; O 1.09 -0.15 2.90; O 1.60 2.57 1.00; Ga -0.41 -1.27 2.93; Zn -1.69 -0.73 -2.72; O -3.09 -0.82 -1.38", "H's_wavenumbers_cm⁻¹": [3702, 951, 601], "formation_energy_eV": {"r²SCAN": -1.29, "HSE06": -1.11, "DD-PBE0": -0.73, "HISS": -0.77, "HSE06, relaxed": -1.07}, "of_which_the_images'_correction_in_r²SCAN_eV": 0.12, "to_add_for_a_free_energy_eV": {"for its H, against 0.05 bar of H₂": {"100 °C": 0.44}}}, {"charge": "0", "searched_without": "any start from the hydroxyl beside trapped electrons, which with one electron may be a form too, and the lowest", "starting_structures": "2, of which 2 gave electrons to the conduction band", "no_form": "r²SCAN found none here, and the hybrids weren't tried."}, {"charge": "−1", "searched_as": "H⁻ on metal", "starting_structures": "45, of which 10 went to another place or bonding and 12 gave electrons to the conduction band", "hydrogen_is": "H on metal", "hydrogen": [{"nearest_O_Å": 2.38, "its_metals": "Sn at 1.73 Å (5 O)", "Bader_charge_e": -0.36}], "from_the_chosen_site_Å": 3.1, "film's_change": {"furthest_move": "O by 1.27 Å", "move_over_0.5_Å": "1 O and 1 Zn", "bonds_broken": "1 Sn–O and 1 Zn–O", "bonds_made": "1 Zn–O"}, "atoms_within_3.5_Å_xyz": "H 0.00 0.00 0.00; Sn -0.81 -0.95 -1.20; O 0.33 -1.20 2.03; Zn 1.23 0.42 2.12; O -2.28 0.53 -1.42; O 0.20 0.03 -2.74; Zn -1.56 -1.54 1.81; O 0.24 -2.71 -0.88; O -2.20 -2.07 -0.11; O -2.56 0.19 1.79; O 0.07 1.98 2.44; Zn 1.54 -2.50 1.24; O 2.98 0.41 -1.16; O -0.10 2.95 -1.37; Zn -0.76 1.78 -2.77; Zn 2.11 -0.35 -2.66", "H's_wavenumbers_cm⁻¹": [1810, 709, 596], "highest_filled_Kohn–Sham_level_with_over_8%_on_H,_where_near_or_over_the_valence_edge_eV": {"r²SCAN": -1.03, "HSE06": -2.03, "DD-PBE0": -2.96, "HISS": -2.9, "HSE06, relaxed": -1.99}, "formation_energy_eV": {"r²SCAN": 1.49, "HSE06": 1.31, "DD-PBE0": 0.88, "HISS": 0.82, "HSE06, relaxed": 1.26}, "of_which_the_images'_correction_in_r²SCAN_eV": 0.11, "a_lower_form_one_hop_away": {"hop": "from H on metal to a hydroxyl", "barrier_in_r²SCAN_eV": 0.37, "formation_energy_eV": {"r²SCAN": 1.27, "HSE06": 1.0, "DD-PBE0": 0.59, "HISS": 0.66, "HSE06, relaxed": 0.96}}, "to_add_for_a_free_energy_eV": {"for its H, against 0.05 bar of H₂": {"100 °C": 0.31}}}, {"charge": "−1", "searched_as": "a hydroxyl beside two trapped electrons", "starting_structures": "105, of which 22 went to another place or bonding, 49 gave electrons to the conduction band and 3 trapped their charge elsewhere in the film. The structure given was relaxed from a minimum of another search in this cell", "hydrogen_is": "a hydroxyl", "hydrogen": [{"nearest_O_Å": 1.033, "next_O_Å": 1.5, "between_those_O_Å": 2.52, "nearest_O's_metals": "Ga at 1.96 Å (5 O), Zn at 2.01 Å (4 O), Zn at 2.19 Å (5 O)", "Bader_charge_e": 0.63}], "trapped_electrons": {"of_the_highest_filled_level": "Sn with 4 O has 16% (and gains 0.71 e), Sn with 5 O has 11% (and gains 0.45 e)", "closest_of_those_metals": "Sn–Sn at 2.78 Å, against 3.45 in the perfect film"}, "from_the_chosen_site_Å": 3.31, "film's_change": {"furthest_move": "O by 1.55 Å", "move_over_0.5_Å": "2 O, 1 Zn and 1 Sn", "bonds_broken": "1 Ga–O, 2 Sn–O and 1 Zn–O", "bonds_made": "2 Zn–O"}, "atoms_within_3.5_Å_xyz": "H 0.00 0.00 0.00; O -0.10 1.02 0.15; O 0.34 -1.37 -0.51; Zn -0.39 1.57 -1.77; Sn 2.09 -0.56 -1.42; Ga 1.38 2.14 0.78; Zn -1.49 1.58 1.74; O 0.83 0.35 -2.66; O 2.67 1.00 -0.19; Zn 0.59 -2.68 0.95; Zn -0.65 -2.12 -2.14; O -3.06 1.03 0.80; O -2.37 -1.38 1.98; Sn 1.27 -0.16 3.20; O 0.44 -1.93 2.84; O -0.23 3.13 1.51", "H's_wavenumbers_cm⁻¹": [2413, 1216, 1206], "trapped_electrons'_Kohn–Sham_level_eV": {"r²SCAN": -0.83, "HSE06": -1.57, "DD-PBE0": -2.44, "HISS": -2.23, "HSE06, relaxed": -1.62}, "formation_energy_eV": {"r²SCAN": -0.12, "HSE06": -0.37, "DD-PBE0": -0.73, "HISS": -0.56, "HSE06, relaxed": -0.41}, "of_which_the_images'_correction_in_r²SCAN_eV": 0.07, "to_add_for_a_free_energy_eV": {"for its H, against 0.05 bar of H₂": {"100 °C": 0.42}}, "relaxed_at_+1,_in_r²SCAN_at_the_lower_cutoff": {"over_the_form_given_at_+1_eV": 0.91, "film's_furthest_atom_from_its_first_place_Å": 0.3}}], "level_(+1/−1)_from_the_conduction_edge_eV": {"r²SCAN": 0.59, "HSE06": 0.37, "DD-PBE0": 0.0, "HISS": 0.11, "HSE06, relaxed": 0.33}, "that_level_with_each_form_at_−1_eV": {"searched as H⁻ on metal": {"r²SCAN": 1.39, "HSE06": 1.21, "DD-PBE0": 0.8, "HISS": 0.79, "HSE06, relaxed": 1.17}, "searched as a hydroxyl beside two trapped electrons": {"r²SCAN": 0.59, "HSE06": 0.37, "DD-PBE0": 0.0, "HISS": 0.11, "HSE06, relaxed": 0.33}}, "that_level_with_the_lower_forms_one_hop_away_eV": {"r²SCAN": 0.59, "HSE06": 0.37, "DD-PBE0": 0.0, "HISS": 0.11, "HSE06, relaxed": 0.33}, "stable_charge_at_the_conduction_edge,_before_any_hop": {"r²SCAN": "+1", "HSE06": "+1", "DD-PBE0": "−1", "HISS": "+1", "HSE06, relaxed": "+1"}, "those_methods_agree_on_it": false, "note_on_the_runs": "A run of rough relaxations has up to four, with the time of all and the steps of the longest.", "run_times": ["rough r²SCAN relaxations of a search, in our DFT code, 61 runs (165 to 166 atoms): 90 to 2,859 s each on 4 vCPUs (AMD EPYC, AMD EPYC 9755, Intel Xeon).", "relaxations with a learned potential, and not DFT, 2 runs (166 atoms): 3 to 4 s each on one shared H100.", "r²SCAN relaxation and single point, in our DFT code, 4 runs (165 to 166 atoms): 219 to 476 s each on 8 vCPUs (AMD EPYC, AMD EPYC 9755, Intel Xeon).", "single points in HSE06, DD-PBE0, HISS, with the search for lower states, in our DFT code, 3 runs (165 to 166 atoms): 634 to 1,192 s each on 16 vCPUs (AMD EPYC, Intel Xeon).", "HSE06 relaxation and single point, in our DFT code, 3 runs (165 to 166 atoms): 377 to 951 s each on 16 vCPUs (AMD EPYC, Intel Xeon).", "r²SCAN force constants by finite differences, in our DFT code, 3 runs (166 atoms): 169 to 779 s each on 8 vCPUs (AMD EPYC, AMD EPYC 9755, Intel Xeon).", "the molecule H₂ in each method, in our DFT code (2 atoms): 149 s on 8 vCPUs (AMD EPYC).", "single points in HSE06, DD-PBE0, HISS, with the search for lower states, in our DFT code (166 atoms): 38 s on one H100.", "HSE06 relaxation and single point, in our DFT code (166 atoms): 23 s on one H100.", "single points in r²SCAN, HSE06, DD-PBE0, HISS, with the search for lower states, in our DFT code (165 atoms): 2,492 s on 32 vCPUs (AMD EPYC).", "single points in HSE06, with the search for lower states, in our DFT code (165 atoms): 40 s on one H100."]}